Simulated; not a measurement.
{"formula": "Sr2Ir4InSn3", "space_group": "P-4m2", "property": "electric field gradients and quadrupole couplings", "method": {"name": "r²SCAN", "program": "dft", "known_error": "These runs use's own PAW data, which differ from the ground state's."}, "notes": ["The gradients are for atoms at rest. Vzz is the tensor's principal value of largest size. A coupling is the size of eQVzz/h, for the isotope's tabulated quadrupole moment Q (Stone, IAEA, INDC(NDS)-0833, 2021). A site's number counts its element's sites in the structure's order.", "Spin–orbit coupling is left out, which can move the gradients at and beside Ir, In and Sn. In our tests it moved some heavy elements' by next to nothing, and Bi's in Bi₂Se₃ by over half."], "caution": "Some of these results are doubtful; see the notes after them.", "structure": {"cell": {"a": 4.483, "c": 11.048}, "sites": [["Sr", "2g", 0, 0.5, 0.2444], ["Ir", "1a", 0, 0, 0], ["Ir", "1b", 0.5, 0.5, 0], ["Ir", "2g", 0, 0.5, 0.6347], ["In", "1c", 0.5, 0.5, 0.5], ["Sn", "1d", 0, 0, 0.5], ["Sn", "2g", 0, 0.5, 0.8733]], "relaxed_in": "r²SCAN", "starting_structure": "a calculated one from the Alexandria database"}, "values": {"sites": {"Sr": {"Vzz_1e21_V_per_m2": 2.05, "asymmetry": 0.08, "isotope": "87Sr", "quadrupole_coupling_size_MHz": 15.1, "highest_NQR_line_MHz": 2.52}, "Ir1": {"Vzz_1e21_V_per_m2": 7.99, "asymmetry": 0.0, "Vzz_axis": "along c", "isotope": "191Ir", "quadrupole_coupling_size_MHz": 158, "highest_NQR_line_MHz": 78.8}, "Ir2": {"Vzz_1e21_V_per_m2": 8.04, "asymmetry": 0.0, "Vzz_axis": "along c", "isotope": "191Ir", "quadrupole_coupling_size_MHz": 159, "highest_NQR_line_MHz": 79.3}, "Ir3": {"Vzz_1e21_V_per_m2": -11.5, "asymmetry": 0.58, "Vzz_axis": "along c (towards a neighbouring Sn)", "isotope": "191Ir", "quadrupole_coupling_size_MHz": 226, "highest_NQR_line_MHz": 119}, "In": {"Vzz_1e21_V_per_m2": -2.02, "asymmetry": 0.0, "isotope": "115In", "quadrupole_coupling_size_MHz": 37.6, "highest_NQR_line_MHz": 6.27}, "Sn1": {"Vzz_1e21_V_per_m2": -7.04, "asymmetry": 0.0}, "Sn2": {"Vzz_1e21_V_per_m2": -7.98, "asymmetry": 0.02}}}, "ground_state": {"method": "r²SCAN", "program": "dft", "energy_above_hull_meV_per_atom": 0, "magnetic_order": "none"}, "notes_on_the_results": {"notes": ["By Löwdin's projections in the DFT code, Ir1's d orbitals hold 8.20 electrons, and dxy + dx²−y² − (dxz + dyz)/2 − dz² is −0.22, with z along the axis of Vzz; Ir2's d orbitals hold 8.21 electrons, and dxy + dx²−y² − (dxz + dyz)/2 − dz² is −0.22, with z along the axis of Vzz; Ir3's d orbitals hold 8.30 electrons, and dxy + dx²−y² − (dxz + dyz)/2 − dz² is +0.08, with z along the axis of Vzz. These counts move charge from anions to cations, so they compare only between sites with like neighbours, and to about 0.03 electron. A positive imbalance makes Vzz more positive, but uneven p orbitals, which aren't counted, often outweigh it.", "The gradient at Ir1, Ir2 and Ir3 is less sure than the known error says.", "At Sr, In, Sn1 and Sn2, a coarser mesh of k-points may change the gradient by up to a quarter, or by 0.04 × 10²¹ V/m² where it is small."]}, "run_times": {"this_property": ["r²SCAN single point with electric field gradients (10 atoms, 1,690 k-points): 2.0 min on 4 vCPUs (Intel Xeon).", "r²SCAN single point with electric field gradients on a coarser k-mesh as a check (10 atoms, 784 k-points): 76 s on 4 vCPUs (Intel Xeon).", "r²SCAN single point (10 atoms, 384 k-points): 30 s on 4 vCPUs (AMD EPYC).", "Together these used 15 vCPU-minutes."]}}